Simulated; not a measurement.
{"film": "amorphous In–Ga–Zn oxide (In:Ga:Zn = 10:1:1)", "defect": "one H in an oxygen vacancy", "method": "Plane-wave PAW DFT in VASP 6.6.1, with the potentials In_d, Ga_d_GW, Zn, O and H, at 450 eV, in a periodic amorphous cell of about 72 metal atoms, made self-consistent at the one k-point (¼, ¼, ¼). Each run begins with a rough one in PBEsol, which in a charged cell gives a BRMIX warning, as it starts from neutral atoms. Every run is a single point at a structure that r²SCAN relaxed in our DFT code, in a cell that a learned potential had quenched. A defect's structure is a minimum from a search about one site. It needn't be the lowest there, nor its charge the stable one. The cell has one defect for about 100 O, and a uniform background cancels any charge. Its O are matched to the perfect film's by the least movement, which also names any vacant site, and a distance from the defect is from the nearest of that site and its H. r²SCAN and LAK are meta-GGAs, and HSE06 is a screened hybrid. A quadrupole coupling, as NMR sees it, is C_Q = eQV_zz/h, where V_zz is the largest principal value in size of the electric field gradient at the nucleus, with the atoms at rest and no spin. η is that tensor's asymmetry, from 0 to 1, and near 1 the sign of C_Q means little. Q is 2.85783 for ²H, −25.58 for ¹⁷O, 772 for ¹¹⁵In, 107 for ⁷¹Ga and 122 for ⁶⁷Zn, in mb (Pyykkö, Mol. Phys. 116, 1328, 2018), the last good to 8%. The cores are frozen, so their polarisation is left out. The atoms described are any H, any hydroxyl's O, the nearest metal to any H on metal and, where electrons are trapped, the nearby metal or pair of metals whose spheres gain most s electrons in r²SCAN. Beside an H, those must also match the metals that hold the electrons in our DFT code. If that leaves no O or no metal, the most changed one is added, which is that within 4 Å whose 1s level the defect moves most, up or down. In, Ga and Zn count as bonded to O within 2.65, 2.35 and 2.5 Å, and to H within 2.45, 2.2 and 2.25, and H to O within 1.3.", "film's_making": "The film is modelled by 7 cubic, periodic and stoichiometric cells of 177 atoms, with no surface and no hydrogen of their own. A learned potential cooled each from a melt, at 30 K/ps from 1,900 to 700 K, at no pressure. Most compositions were cooled more slowly, but those like this one then tend to crystallise. 1 more of this film's cells was dropped for beginning to crystallise. r²SCAN relaxed the cells to zero pressure, though a cube keeps a shear stress of about 1 GPa, and aged them: it put a vacancy (neutral, and +2) or a proton at each O, or a hydride beside each metal atom, relaxed, undid that and relaxed again, and kept any form that was over 0.04 eV lower with no O–O or metal–metal bond. A wider search can still find lower ones. A sputtered or ALD film isn't made so, and its structure may differ.", "known_errors": "Against PySCF's r²SCAN with all electrons in 11 small molecules, the gradients at In, Ga and Zn were on average 10 to 12% too small with the usual potentials, and 2 to 4% with semicore ones, which free the next s and p shells. With either they were about 4% too small at O, and 3% too large at H. In four cells of amorphous InGaZnO₄, semicore potentials raised In's by 10%, Ga's by 9% and Zn's by 4%. No value here is corrected for that. In five defects' cells with the usual potentials, a cutoff of 600 eV or four k-points moved an element's in r²SCAN by under 1% on average. No larger cell was tried, and no second code has repeated a film.", "lab_check": "Against seven measured couplings of Zn, Ga and O in crystalline oxides and hydroxides, r²SCAN's median miss was 20%, which misses our bar of 15%, LAK's 20% and HSE06's 18%. r²SCAN's were 20 to 26% too small at three Ga, 43% at the one Zn, and up to 17% too large at three O. With semicore potentials, which we tried afterwards, its median miss was 18%. We found none at In or H, or in a film.", "series": "Quadrupole couplings: single H atoms in oxygen vacancies in amorphous In–Ga–Zn oxide (In:Ga:Zn = 10:1:1)", "cell": {"name": "cell 4, site 123", "atoms_with_no_defect": "In60 Ga6 Zn6 O105", "side_Å": 13.36, "film's_density_g/cm³": 6.57}, "charge": "+1", "hydrogen_is": "H on metal", "metals_about_the_vacant_site_in_the_perfect_film": "In4", "atoms_within_4_Å_of_the_defect_or_described_below,_by_their_numbers_in_this_cell,_xyz_in_Å": "the vacant site: 0.52 -0.23 -0.27; H 176: 0.00 0.00 0.00; In 30: -0.24 1.81 -0.23; In 28: -1.24 -1.55 -0.36; O 124: -0.48 -1.10 -2.28; In 3: 1.72 -0.02 1.92; O 92: 1.80 1.82 0.69; O 106: -1.34 -1.45 1.74; O 121: 2.51 -1.71 1.15; O 154: -2.41 1.71 0.08; O 110: 0.06 0.74 2.88; In 18: 1.51 -1.76 -2.73; O 75: 0.02 2.15 -2.29; Zn 71: -0.84 0.59 -3.29; O 172: 2.11 -3.05 -1.34; In 11: -1.94 0.19 2.82; O 113: -0.62 -3.49 0.16; O 100: -3.32 -1.20 -0.45; O 127: -0.39 3.60 0.86; O 95: 2.47 -0.19 -3.67", "nuclei": [{"nucleus": "²H of atom 176", "is": "an H on metal", "neighbours_(and_how_many_O_each_metal_has)": "In at 1.85 Å (4 O), In at 2.01 Å (4 O); nearest O at 2.58 and 2.63 Å", "C_Q_MHz": {"r²SCAN": 0.051, "LAK": 0.054, "HSE06": 0.053}, "η": {"r²SCAN": 0.41, "LAK": 0.41, "HSE06": 0.42}}, {"nucleus": "¹⁷O of atom 124", "is": "the most changed O within 4 Å", "neighbours_(and_how_many_O_each_metal_has)": "Zn at 2.00 Å (4 O), Zn at 2.08 Å (5 O), In at 2.11 Å (4 O), In at 2.15 Å (4 O)", "from_the_defect_Å": 2.41, "in_the_perfect_film": "Zn at 1.98 Å (4 O), Zn at 1.99 Å (5 O), In at 2.13 Å (5 O), In at 2.14 Å (5 O)", "moved_from_there_Å": 0.41, "in_the_perfect_film_in_r²SCAN": {"C_Q_MHz": -1.79, "η": 0.7}, "C_Q_MHz": {"r²SCAN": 2.12, "LAK": 2.0, "HSE06": 2.23}, "η": {"r²SCAN": 0.49, "LAK": 0.44, "HSE06": 0.49}}, {"nucleus": "¹¹⁵In of atom 30", "is": "the nearest metal to an H on metal", "neighbours": "O at 2.09, 2.11, 2.19 and 2.24 Å; H at 1.85 Å; nearest metal In at 3.25 Å", "from_the_defect_Å": 1.85, "in_the_perfect_film": "O at 2.10, 2.12, 2.15, 2.20 and 2.23 Å; nearest metal In at 3.26 Å", "moved_from_there_Å": 0.11, "in_the_perfect_film_in_r²SCAN": {"C_Q_MHz": -152, "η": 0.61}, "C_Q_MHz": {"r²SCAN": -174, "LAK": -174, "HSE06": -181}, "η": {"r²SCAN": 0.17, "LAK": 0.15, "HSE06": 0.18}}], "other_atoms_within_4_Å": {"columns": "the atom (and its neighbours), its distance from the defect in Å, C_Q in MHz in the perfect film in r²SCAN, the same here in r²SCAN, LAK and HSE06, and η here in r²SCAN", "rows": ["In 28 (4 O and 1 H, was 5 O) 2.01 189 -172 -171 -184 0.97", "In 3 (5 O) 2.51 -340 -376 -373 -400 0.20", "O 92 (In4) 2.60 1.35 -1.24 -1.18 1.32 0.96", "O 106 (In3) 2.63 4.52 4.41 4.01 4.68 0.30", "O 121 (In3) 2.86 5.01 4.95 4.72 5.10 0.67", "O 154 (In3) 2.95 4.57 4.48 4.09 4.79 0.23", "O 110 (In3) 2.97 4.84 4.81 4.46 5.07 0.39", "In 18 (4 O, was 5 O) 3.07 174 -340 -336 -361 0.57", "O 75 (In3Zn) 3.14 1.68 2.06 1.93 2.26 0.79", "Zn 71 (4 O) 3.41 -18.8 -16.0 -16.2 -16.5 0.83", "O 172 (In3) 3.42 6.56 6.23 5.80 6.52 0.56", "In 11 (5 O) 3.42 390 398 396 417 0.23", "O 113 (In3Ga) 3.48 2.02 2.22 2.11 2.36 0.91", "O 100 (In4) 3.56 1.82 2.16 2.06 2.26 0.97", "O 127 (In4) 3.72 1.35 -1.25 -1.14 -1.33 0.86", "O 95 (In3Zn) 3.92 -2.71 -2.50 -2.38 -2.63 0.71"]}, "run_times": ["r²SCAN ground state, with core levels and field gradients, in VASP, 2 runs (177 atoms): 661 to 682 s each on 16 vCPUs (AMD EPYC, Intel Xeon).", "LAK ground state, with core levels and field gradients, in VASP (177 atoms): 849 s on 16 vCPUs (AMD EPYC).", "HSE06 ground state, with core levels and field gradients, in VASP (177 atoms): 2,827 s on 16 vCPUs (Intel Xeon)."]}